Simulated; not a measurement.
{"formula": "Rh2AuGe4", "space_group": "R-3m", "property": "Bader charges", "method": {"name": "r²SCAN, with Bader's analysis of the density", "program": "our DFT code", "known_error": "In our tests on over 100 crystals, our DFT code's and VASP's mean charges of an element differed by 0.01 e in the median, and by about 0.3 e at most, in perchlorates, where our DFT code's match a calculation with all the electrons."}, "notes": ["Sites are numbered by element in the order of the structure's list, and are given only where an element's atoms differ by 0.05 e or more.", "A Bader charge is not an oxidation state: in a salt it's usually smaller, and in an alloy it also counts how the atoms share the space.", "Our own script averages the atoms' charges, and gives any maximum of the density on a bond between two like atoms of a non-metal or metalloid to those atoms.", "Electrons between the atoms, as in an electride, count as an atom's unless the density has a maximum there.", "The values leave out spin–orbit coupling."], "values": {"mean_charges_e": {"Rh": -0.58, "Au": -0.48, "Ge": 0.41}, "charges_of_unlike_sites_e": {"Ge1": 0.39, "Ge2": 0.44}, "mean_basin_volumes_Å3": {"Rh": 17.6, "Au": 21.9, "Ge": 15.9}}, "structure": {"cell": {"a": 3.927, "c": 27.149}, "sites": [["Rh", "6c", 0, 0, 0.1003], ["Au", "3a", 0, 0, 0], ["Ge", "6c", 0, 0, 0.195], ["Ge", "6c", 0, 0, 0.3893]], "relaxed_in": "r²SCAN", "starting_structure": "a calculated one from the Open Quantum Materials Database"}, "ground_state": {"method": "r²SCAN", "program": "our DFT code", "energy_above_hull_meV_per_atom": 93, "magnetic_order": "none"}, "run_times": {"this_property": ["Our DFT code, r²SCAN single point with Bader charges (7 atoms, 784 k-points): 22 s on 4 vCPUs (AMD EPYC)."]}}